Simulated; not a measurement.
{"formula": "La2Pt4Ge3Bi", "space_group": "P-4m2", "property": "relaxed structure and formation energy", "method": {"name": "r²SCAN", "program": "dft", "known_error": "On alloys and other crystals with few anions or none in our tests, it missed measured formation enthalpies by 0.05 eV per atom and volumes by 1.5% on average. Its competing phases and elements may have used any of our builds. Put on one zero, their energies agreed within 0.13 meV per atom in nine of ten, but about one magnetic run in fifty ended in another state."}, "notes": ["A learned potential took the relaxation's first steps, and DFT finished it. No distortion of lower symmetry was looked for, except any that an order of spins or orbitals brings, so the crystal may be unstable against one.", "The values with spin–orbit coupling rest on a further run, with no atom moved. All the others leave it out. In our tests on four compounds of Pb, formation energies lay 0.12 eV per atom below measured enthalpies on average without the coupling, and 0.03 below with it.", "The hull is built from a list of measured and predicted phases of these elements, in the same method. Most of those were relaxed by a learned potential and then loosely by DFT, which in a few left the potential's cell as it was.", "In our tests the cohesive energies of 22 transition metals missed by 0.4 eV per atom on average, and a compound carries its elements' errors in proportion.", "Without spin–orbit coupling, which lowers free atoms of Tl, Pb, Bi and Po, the cohesive energy is too high.", "The states at the Fermi level are averaged over about 0.1 eV.", "A label such as Pt1 counts that element's sites, in the structure's order.", "Our list of phases has no other structure of this formula, so none was compared."], "values": {"formation_energy_eV_per_atom": -0.901, "energy_above_hull_meV_per_atom": 91, "cohesive_energy_eV_per_atom": 5.35, "band_gap_eV": 0.0, "states_at_fermi_level_per_eV_per_atom": 0.56, "unenhanced_sommerfeld_coefficient_mJ_per_K2_per_mol_of_atoms": 1.32, "density_g_per_cm3": 11.81, "volume_Å3_per_atom": 20.88, "magnetic_order": "none", "formation_energy_with_spin_orbit_eV_per_atom": -0.865, "band_gap_with_spin_orbit_eV": 0.0, "states_at_fermi_level_with_spin_orbit_per_eV_per_atom": 0.57, "dimensions_of_bonding": 3, "is_polar": false, "nearest_neighbours_Å": {"Pt–Ge": 2.44, "Pt–Bi": 2.73, "La–Pt": 3.32}, "neighbours": {"La": "8 Pt (4 at 3.32 and 4 at 3.38 Å), 6 Ge (4 at 3.37 and 2 at 3.59 Å) and 2 Bi at 3.59 Å [1 more Ge at 3.73 Å]", "Pt1 and Pt2": "4 Ge at 2.56 Å, 4 Pt at 3.14 Å and 4 La at 3.32 Å", "Pt3": "3 Ge (1 at 2.44 and 2 at 2.73 Å), 2 Bi at 2.73 Å and 4 La at 3.38 Å", "Ge1": "4 Pt at 2.73 Å, 4 Bi at 3.14 Å and 4 La at 3.59 Å [distorted cuboctahedron]", "Ge2": "5 Pt (1 at 2.44 and 4 at 2.56 Å) and 4 La at 3.37 Å [1 more La at 3.73 Å]", "Bi": "4 Pt at 2.73 Å, 4 Ge at 3.14 Å and 4 La at 3.59 Å [distorted cuboctahedron]"}, "lowest_mixture_of_other_formulas": [{"formula": "LaPt2Ge2", "space_group": "P2_1/c", "share_of_atoms": 0.714, "formation_energy_eV_per_atom": -1.045, "structure_is_from": "the Materials Project"}, {"formula": "LaPtBi", "space_group": "F-43m", "share_of_atoms": 0.129, "formation_energy_eV_per_atom": -1.169, "structure_is_from": "the Materials Project"}, {"formula": "PtBi2", "space_group": "Pbca", "share_of_atoms": 0.086, "formation_energy_eV_per_atom": -0.276, "structure_is_from": "the Materials Project"}, {"formula": "LaPt3Ge", "space_group": "P4mm", "share_of_atoms": 0.071, "formation_energy_eV_per_atom": -1.016, "structure_is_by_analogy": true}], "energy_above_that_mixture_meV_per_atom": 91}, "structure": {"cell": {"a": 4.444, "c": 10.569}, "sites": [["La", "2g", 0, 0.5, 0.2336], ["Pt", "1a", 0, 0, 0], ["Pt", "1b", 0.5, 0.5, 0], ["Pt", "2g", 0, 0.5, 0.6497], ["Ge", "1c", 0.5, 0.5, 0.5], ["Ge", "2g", 0, 0.5, 0.8804], ["Bi", "1d", 0, 0, 0.5]], "relaxed_in": "r²SCAN", "before_relaxation": {"source": "a calculated one from the Alexandria database", "space_group": "P-4m2", "cell": {"a": 4.398, "c": 10.986}, "sites": [["La", "2g", 0, 0.5, 0.2332], ["Pt", "1a", 0, 0, 0], ["Pt", "1b", 0.5, 0.5, 0], ["Pt", "2g", 0, 0.5, 0.6574], ["Ge", "1c", 0.5, 0.5, 0.5], ["Ge", "2g", 0, 0.5, 0.8801], ["Bi", "1d", 0, 0, 0.5]]}}, "notes_on_the_results": {"notes": ["The formation energy is relative to double hcp La, fcc Pt, diamond Ge and rhombohedral Bi.", "No lower state came from starting with parallel or opposed spins."]}, "run_times": {"relaxation_and_ground_state": ["The learned potential PET-MAD, first guess at the structure, which DFT may not use (10 atoms): 17 s on 4 vCPUs (AMD EPYC).", "r²SCAN single point, 8 runs: from 13 s (10 atoms, 144 k-points, light settings) to 82 s (20 atoms, 72 k-points, spin-polarised, light settings) on 4 vCPUs (Intel Xeon), summing to 4.6 min.", "r²SCAN single point, 2 runs (20 atoms, 72 k-points, spin-polarised, light settings): 15 to 35 s each on 16 vCPUs.", "r²SCAN relaxation (10 atoms, 196 k-points, 5 steps): 11 s on 16 vCPUs (Intel Xeon).", "r²SCAN single point with band energies (10 atoms, 256 k-points, bands at 121 k-points): 19 s on 16 vCPUs (Intel Xeon).", "r²SCAN single point with density of states (10 atoms, 147 k-points, 1,176-point k-mesh for the density of states): 11 s on 16 vCPUs (AMD EPYC).", "r²SCAN+SOC single point with density of states (10 atoms, 147 k-points, 1,176-point k-mesh for the density of states): 58 s on 16 vCPUs (Intel Xeon).", "Together these used 59 vCPU-minutes."]}}